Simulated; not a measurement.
{"formula": "PaOSCl", "space_group": "R3m", "property": "band gap", "method": {"name": "HSE06, without phonons or spin–orbit coupling, but for the values that name the coupling", "program": "dft", "known_error": "In our three tests on gaps that end in an empty f level, HSE06 without spin–orbit coupling lay 0 to 1.1 eV above the measured optical gap."}, "notes": ["HSE06's band edges were sought on its k-mesh, at points where the ground state's bands lie at or near their edges, and where its own levels pointed to a narrower gap. So a place that symmetry doesn't fix is usually taken from those bands, and is only rough.", "The change that spin–orbit coupling makes to the gap is from HSE06 made self-consistent with it.", "Coordinates of k are in the reciprocal axes of the conventional cell.", "The remaining notes are on the crystal's structure and ground state.", "Few compounds of Pa have been made, so a missing competing phase is likelier than usual."], "structure": {"cell": {"a": 3.815, "c": 19.823}, "sites": [["Pa", "3a", 0, 0, 0], ["O", "3a", 0, 0, 0.3228], ["S", "3a", 0, 0, 0.7499], ["Cl", "3a", 0, 0, 0.565]], "relaxed_in": "r²SCAN+rVV10", "starting_structure": "a calculated one from the Alexandria database"}, "values": {"band_gap_eV": 2.79, "gap_type": "indirect", "valence_top_at": "near k = (0, 0.09, 0.04)", "conduction_bottom_at": "near k = (0.33, 0.33, 0)", "least_direct_gap_eV": 3.01, "least_direct_gap_at": "near k = (0.08, 0.08, 0)", "band_gap_with_spin_orbit_eV": 2.48, "least_direct_gap_with_spin_orbit_eV": 2.79}, "ground_state": {"method": "r²SCAN+rVV10", "program": "dft", "energy_above_hull_meV_per_atom": 8, "band_gap_eV": 1.97, "band_gap_with_spin_orbit_eV": 1.67, "magnetic_order": "none"}, "run_times": {"this_property": ["HSE06 single point with band energies, 2 runs (4 atoms): 18 s (49 k-points, bands at 4 k-points) and 27 s (108 k-points, bands at 7 k-points) on 16 vCPUs (Intel Xeon).", "HSE06+SOC single point with band energies (4 atoms, 49 k-points, bands at 4 k-points): 46 s on 16 vCPUs (Intel Xeon).", "Together these used 24 vCPU-minutes."]}}